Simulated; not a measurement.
{"formula": "MgHf2Zr", "space_group": "P4/mmm", "property": "electric field gradients and quadrupole couplings", "method": {"name": "r²SCAN", "program": "dft", "known_error": "In our tests on 74 crystals, 83 quadrupole couplings of various elements lay typically 10% from the measured ones, and within 25% four times in five, though small ones can be far off."}, "notes": ["The gradients are for atoms at rest. Vzz is the tensor's principal value of largest size. A coupling is the size of eQVzz/h, for the isotope's tabulated quadrupole moment Q (Stone, IAEA, INDC(NDS)-0833, 2021).", "Spin–orbit coupling is left out, which can move the gradients at and beside Hf. In our tests it moved some heavy elements' by next to nothing, and Bi's in Bi₂Se₃ by over half."], "caution": "Some of these results are doubtful; see the notes after them.", "values": {"sites": {"Mg": {"Vzz_1e21_V_per_m2": -0.97, "asymmetry": 0.0, "Vzz_axis": "along c", "isotope": "25Mg", "quadrupole_coupling_size_MHz": 4.68, "highest_NQR_line_MHz": 1.4}, "Hf": {"Vzz_1e21_V_per_m2": 7.36, "asymmetry": 0.0, "isotope": "177Hf", "quadrupole_coupling_size_MHz": 599, "highest_NQR_line_MHz": 128}, "Zr": {"Vzz_1e21_V_per_m2": -2.6, "asymmetry": 0.0, "isotope": "91Zr", "quadrupole_coupling_size_MHz": 11.1, "highest_NQR_line_MHz": 3.32}}}, "structure": {"cell": {"a": 3.137, "c": 9.158}, "sites": [["Mg", "1a", 0, 0, 0], ["Hf", "2h", 0.5, 0.5, 0.2567], ["Zr", "1b", 0, 0, 0.5]], "relaxed_in": "r²SCAN", "starting_structure": "a calculated one from the Alexandria database"}, "ground_state": {"method": "r²SCAN", "program": "dft", "energy_above_hull_meV_per_atom": 93, "magnetic_order": "none"}, "notes_on_the_results": {"notes": ["At Hf and Zr, a coarser mesh of k-points may change the gradient by up to a quarter, or by 0.04 × 10²¹ V/m² where it is small."]}, "run_times": {"this_property": ["r²SCAN single point with electric field gradients (4 atoms, 11,250 k-points): 16 s on 16 vCPUs (Intel Xeon).", "r²SCAN single point with electric field gradients (4 atoms, 4,332 k-points): 57 s on 4 vCPUs (Intel Xeon).", "Together these used 8.1 vCPU-minutes."]}}